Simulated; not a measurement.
{"formula": "KIn(TeO3)2", "space_group": "Pnma", "property": "relaxed structure and ground state", "method": {"name": "optB88-vdW", "program": "VASP 6.6.1", "in_general": "The crystal is relaxed with density functional theory in VASP, a plane-wave PAW code, using optB88-vdW, a nonlocal van der Waals functional, with spin. DFT starts from a learned potential's guess (PET-MAD or PET-OMat) where that lies near the starting structure, and from the starting structure too where the guess goes far. A few collinear magnetic orders are tried wherever a moment survives, and the relaxation keeps the starting symmetry unless such an order lowers it. All this is at 0 K, for perfectly ordered crystals, without zero-point energy, spin–orbit coupling or a Hubbard U. VASP gives the energies, forces and stresses, and our own optimiser moves the atoms and the cell, with the stress corrected for the finite cutoff."}, "structure": {"cell": {"a": 13.298, "b": 5.917, "c": 8.207}, "sites": [["K", "4c", 0.1332, 0.25, 0.0103], ["In", "4c", 0.4102, 0.25, 0.7845], ["Te", "4c", 0.1952, 0.25, 0.5087], ["Te", "4c", 0.4205, 0.25, 0.2177], ["O", "4c", 0.3377, 0.25, 0.5436], ["O", "4c", 0.4907, 0.25, 0.0143], ["O", "8d", 0.0104, 0.5057, 0.8138], ["O", "8d", 0.2016, 0.0053, 0.3588]], "relaxed_in": "optB88-vdW", "starting_structure": "a measured one from the Crystallography Open Database", "before_relaxation": {"space_group": "Pnma", "cell": {"a": 13.304, "b": 5.834, "c": 8.251}, "sites": [["K", "4c", 0.1306, 0.25, 0.005], ["In", "4c", 0.4074, 0.25, 0.7878], ["Te", "4c", 0.1974, 0.25, 0.5109], ["Te", "4c", 0.4248, 0.25, 0.214], ["O", "4c", 0.3361, 0.25, 0.5518], ["O", "4c", 0.4877, 0.25, 0.0118], ["O", "8d", 0.006, 0.5072, 0.8063], ["O", "8d", 0.2014, 0.0056, 0.3662]]}}, "values": {"volume_Å3_per_atom": 16.15, "density_g_per_cm3": 5.19, "formation_energy_eV_per_atom": -1.509, "band_gap_eV": 2.83, "least_direct_gap_eV": 2.83, "magnetic_order": "none"}, "measured": ["Measured at 298 K: a = 13.304 Å, b = 5.834 Å and c = 8.251 Å (Bae et al., Inorganic Chemistry, 2014; COD 4341255). The relaxed volume is 0.8% larger. In the measured cell, the relaxed fractional coordinates put every atom within 0.09 Å of its measured place."], "notes_on_the_results": {"notes": ["Relaxed KIn(TeO₃)₂: space group Pnma, 40 atoms in the primitive cell, 16.15 Å³ per atom, 5.19 g/cm³", "Neighbours: K has 10 O at 2.75 to 3.33 Å [1 more O at 3.95 Å]. In has 6 O (3 at 2.17, 1 at 2.20 and 2 at 2.21 Å) [InO₆ octahedron, angles 86 to 95°]. Te1 and Te2 have 3 O at 1.89 to 1.92 Å [TeO₃ trigonal pyramid]. O1 and O3 have 1 Te at 1.89 to 1.92 Å, 1 In at 2.17 to 2.20 Å (Te–O–In 125 to 133°) and 2 K at 2.75 to 3.00 Å. O2 has 1 Te at 1.91 Å and 1 In at 2.17 Å (Te–O–In 121°). O4 has 1 Te at 1.90 Å, 1 In at 2.21 Å (Te–O–In 132°) and 2 K at 2.94 and 3.33 Å. The shortest K–Te distance is 3.60 Å and K–In 3.76 Å.", "Formation energy: −1.509 eV per atom, from bcc K (space group Im-3m), tetragonal In (space group I4/mmm), trigonal Te (space group P3_121) and O₂ molecules.", "Magnetism: no moments survive from a start with parallel spins.", "Band gap (optB88-vdW): 2.83 eV, direct, at Γ."]}, "run_times": {"this_calculation": ["The learned potential PET-MAD, first guess at the structure, which DFT may not use (40 atoms): 16 s on 4 vCPUs (AMD EPYC).", "VASP, optB88-vdW single point, 2 runs (40 atoms): 3.1 min (8 k-points, spin-polarised, light settings) and 6.4 min (36 k-points) on 32 vCPUs (AMD EPYC).", "The learned potential PET-OMat, finite-difference Hessian to precondition DFT's relaxation (40 atoms): 15 s on 4 vCPUs (AMD EPYC).", "VASP, optB88-vdW relaxation (40 atoms, 8 k-points, 4 steps): 6.2 min on 32 vCPUs (AMD EPYC).", "VASP, optB88-vdW single point with band energies (40 atoms, 18 k-points, bands at 51 k-points): 19 min on 32 vCPUs (AMD EPYC).", "Together these used 19 vCPU-hours."]}}